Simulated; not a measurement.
{"formula": "Ba4HfO6", "space_group": "R-3c", "property": "surface energy and band edges", "of": {"face": "(0 1 -1 2)", "terminations": ["half a plane of Ba, with O at 0.81 Å beneath it as cut", "half a plane of Ba, with O at 0.82 Å beneath it as cut"]}, "method": {"name": "r²SCAN on a slab, with HSE06 for the band edges that are marked so", "program": "dft", "known_error": "In our tests on ten faces, ionisation energies were on average 0.4 eV off in HSE06 and 0.8 in r²SCAN, and up to 1.1 and 1.7 too low (MgO), and seven faces' affinities 0.3 and 0.4 eV off on average, and up to 0.9 and 1.2; the surface energy is untested."}, "notes": ["The cut leaves half of one plane on each side, and a face that ends in a whole plane can have very different values.", "The cut breaks 23.5 Ba–O (2.63 to 2.96 Å) bonds per nm², for the two new faces together.", "The slab's two sides differ, so its energy and stress are their means, and any pair of numbers is in the order of the terminations.", "The slab is bare and stoichiometric. A learned potential (PET-OMat) chose its cut and starting positions, from which r²SCAN relaxed it, with its middle held. A reconstruction may have been missed.", "The values leave out spin–orbit coupling.", "The remaining notes are on the crystal's structure and ground state.", "The gap in r²SCAN is typically 20 to 30% too narrow, by our tests."], "structure": {"cell": {"a": 10.391, "c": 12.909}, "sites": [["Ba", "6a", 0, 0, 0.25], ["Ba", "18e", 0.3612, 0, 0.25], ["Hf", "6b", 0, 0, 0], ["O", "36f", 0.0229, 0.1762, 0.4043]], "relaxed_in": "r²SCAN", "starting_structure": "a calculated one from the Alexandria database", "slab": {"atoms": 66, "thickness_A": 15.7, "surface_cell": {"a": 7.38, "b": 10.39, "gamma": 90.0}}}, "values": {"mean_surface_energy_J_per_m2": 0.82, "ionisation_energy_eV": [2.07, 3.04], "electron_affinity_eV": [-1.45, -0.47], "ionisation_energy_hse06_eV": [2.63, 3.62], "electron_affinity_hse06_eV": [-1.88, -0.89], "mean_tensile_surface_stress_averaged_over_directions_N_per_m": 0.8, "outer_atoms_move_out_from_slab_middle_A": [{"Ba": 0.07}, {"Ba": -0.47}]}, "ground_state": {"method": "r²SCAN", "program": "dft", "energy_above_hull_meV_per_atom": 58, "magnetic_order": "none"}, "notes_on_the_results": {"notes": ["The slab's lowest empty level lies 1.9 eV below the crystal's conduction band. It isn't counted as a state of the face, since it is bound by under 0.7 eV, if at all, and so probably spreads into the vacuum.", "Another cut of this face gives 0.93 J/m², as the mean of its two sides.", "Another cut of this face gives 0.86 J/m²."]}, "run_times": {"this_property": ["The learned potential PET-OMat, first guess at the structure, which DFT may not use (22 atoms): 10 s on 4 vCPUs (AMD EPYC).", "The learned potential PET-OMat, screening and relaxations of candidate slabs, 3 runs (at most 128 atoms): from 4.7 min (1 face) to 10 min (12 faces) on 16 vCPUs (AMD EPYC), summing to 20 min.", "r²SCAN relaxation in a fixed cell, 11 runs (cell with vacuum): from 20 s (44 atoms, 6 k-points, 5 steps) to 92 s (66 atoms, 9 k-points, 9 steps) on 16 vCPUs (AMD EPYC), summing to 9.0 min.", "r²SCAN single point, 17 runs: from 12 s (44 atoms, 4 k-points, cell with vacuum) to 43 s (88 atoms, 4 k-points, cell with vacuum) on 16 vCPUs (AMD EPYC), summing to 7.5 min.", "r²SCAN single point, 6 runs: from 19 s (22 atoms, 36 k-points) to 55 s (44 atoms, 4 k-points, cell with vacuum) on 4 vCPUs (AMD EPYC), summing to 3.6 min.", "r²SCAN single point with band energies, 5 runs (66 atoms, cell with vacuum): from 56 s (6 k-points, bands at 17 k-points) to 1.8 min (9 k-points, bands at 20 k-points) on 16 vCPUs (AMD EPYC), summing to 6.7 min.", "r²SCAN single point with band energies (22 atoms, 3×3×3 k-mesh, bands at 1 k-point): 12 s on 4 vCPUs (AMD EPYC).", "HSE06 single point with band energies (22 atoms, 3×3×3 k-mesh, bands at 1 k-point): 24 s on 16 vCPUs (AMD EPYC).", "HSE06 single point, 5 runs (44 atoms, 4 k-points, cell with vacuum): 71 to 92 s each on 16 vCPUs (AMD EPYC), summing to 6.6 min.", "Together these used 14 vCPU-hours.", "These runs were for 6 cuts of its faces together."]}}